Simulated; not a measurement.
{"step": "H2O* + O* → 2 OH*", "face": "PtSi(011)", "about": "Part of a network of reactions for the thermal atomic layer deposition of PtSi on itself. The slab was cut from the crystal at rev-vdW-DF2's lattice (a = 5.657, b = 3.626, c = 5.967 Å), and is 8.2 Å thick, with its lowest 50% of atoms held and Si outermost. In rev-vdW-DF2 it had the lowest surface energy of 37 endings of 9 low-index faces that aren't polar, each in its smallest cell, at chemical potentials midway between those of the film's equilibria with its two neighbouring solids. In rev-vdW-DF2's tests of this slab with Cl, CO and an adatom, a finer k-mesh than the energies' moved an energy of adsorption by up to 0.02 eV (1.4%), and more held layers by 0.11 eV (9.7%), where the percentages are of those energies' mean size.", "method": "Plane-wave PAW DFT in our DFT code. rev-vdW-DF2 made the structures and vibrations, from starts that learned potentials proposed, and r²SCAN+rVV10, optB88-vdW and RPBE are single points on those structures. optB88-vdW is close kin to rev-vdW-DF2, so their agreement shows little, and RPBE has no dispersion, so it binds large fragments too weakly. A star marks what is adsorbed. Each fragment is alone in its cell on a clean face, where a film that grows is crowded and rough. Energies are electronic, with no zero-point energy unless they say so. The slab is Pt48Si48, with its lowest 48 atoms held, in a cell of 1.58 nm² by 22.5 Å, with a dipole correction. Its k-mesh is 2×2 shifted for structures and 2×2 shifted for energies, which are extrapolated from a Gaussian smearing of 0.2 eV. Each energy had a search for lower electronic states. rev-vdW-DF2's also tested for a magnet, and the other methods have spin only where it found one. Wavenumbers are with the slab held still, so by the reduced mass the stretch of a bond to one of its atoms is too low, by up to about half where that atom is much the lighter. Reactants and products are each at their lowest found, and apart, from runs that aren't among those timed here. Atoms count as bonded within 1.22 times the sum of their covalent radii plus 0.1 Å, and hollows of different stacking aren't told apart.", "search": "The learned potential PET-MAD began 18 scans and 40 guesses with the bonds half made, and refined the lowest, which it also tried at 24 other places. Another learned potential climbed from 32 copies of the lowest tops. DFT tried 3 of the lowest paths, and a lower one may exist. Moves between sites and conformers are taken to be faster than the step. One calculator jumped between all these structures, which is the likely cause of any warning on its trajectory's energy.", "known_errors": ["Against 15 barriers of small molecules on Ru, Rh, Ir and NiAl, derived from measurements (three are those of functionals that match molecular beams, one of them RPBE), the mean absolute error was 0.41 eV (46% of the mean size) in rev-vdW-DF2, 0.50 (55%) in r²SCAN+rVV10, 0.35 (39%) in optB88-vdW and 0.16 (18%) in RPBE. On average rev-vdW-DF2 put the 7 from the gas 0.56 eV (77%) too low, the 5 splittings on the surface 0.29 eV (31%) too low and the 3 recombinations 0.28 eV (22%) too high. In rev-vdW-DF2, 29 differences between them of over 0.2 eV (0.87 on average) were 58% off, and 86% had the right sign. So rev-vdW-DF2 missed our pass mark (0.2 eV and 25%, with differences under 50% off and 85% right in sign). RPBE met it. Trends between faces are barely tested. No measured case had a halogen, a precursor or a large ligand, or was on Mo or a silicide.", "A random 162 steps were searched again on PET-MAD alone, about three times as hard and from another seed. In rev-vdW-DF2 its top was over 0.1 eV lower (about 14% of a typical barrier) in 24, and that much higher in 11. Only 10 of the lower ones were converged saddles that lead to the products, and those were at most 0.5 eV lower.", "As a test of the program alone, VASP made r²SCAN+rVV10 single points on the same structures for 1099 steps of smaller fragments without spin. Its barriers differed from our DFT code's by a mean 0.004 eV (0.6% of their mean size), and by at most 0.03."], "outcome": "The top is a saddle that was converged on DFT's forces, with a negative curvature along its mode. DFT relaxations from its two sides gave the structures before and after it. Those could stop at 0.05 eV/Å, so either may be a shelf and no true minimum.", "top_above_the_reactants_eV": {"rev-vdW-DF2": 0.01, "r²SCAN+rVV10": 0.13, "optB88-vdW": 0.02, "RPBE": 0.0, "range": "0.13 eV, of values near zero (0.12 eV without RPBE)"}, "reaction_energy_eV": {"rev-vdW-DF2": -2.0, "r²SCAN+rVV10": -2.17, "optB88-vdW": -1.97, "RPBE": -2.12, "range": "0.20 eV, 10% of their mean size (0.20 eV without RPBE)", "signs": "agree"}, "rates": {"about": "By transition-state theory, at kT/h over the highest in free energy of the top and the two sides, with no tunnelling, diffusion or count of equivalent paths. Where two fragments meet, a constant is per site, and is to be multiplied by both coverages. The adsorbate's atoms vibrate harmonically on a rigid slab, with imaginary modes and those under 50 cm⁻¹ raised to that, which understates the entropy of what is loosely bound.", "°C": [200, 300, 400], "forward": {"rev-vdW-DF2_zero_point_change_to_the_top_eV": -0.05, "rev-vdW-DF2_prefactor_over_the_top_at_300_°C_per_s": "2.5e+12", "log10_rate_constant_per_s": {"rev-vdW-DF2": [12.8, 12.8, 12.7], "r²SCAN+rVV10": [11.5, 11.7, 11.8], "optB88-vdW": [12.6, 12.6, 12.6], "RPBE": [12.8, 12.8, 12.7], "range": [1.3, 1.1, 0.9], "range_without_RPBE": [1.3, 1.1, 0.9]}}, "backward": {"rev-vdW-DF2_zero_point_change_to_the_top_eV": -0.01, "rev-vdW-DF2_prefactor_over_the_top_at_300_°C_per_s": "8.5e+11", "log10_rate_constant_per_s": {"rev-vdW-DF2": [-9.2, -5.6, -3.0], "r²SCAN+rVV10": [-12.4, -8.2, -5.2], "optB88-vdW": [-9.1, -5.5, -2.9], "RPBE": [-10.5, -6.6, -3.9], "range": [3.3, 2.7, 2.3], "range_without_RPBE": [3.3, 2.7, 2.3]}}}, "in_rev-vdW-DF2": {"apart": {"H2O*": "O to 1 Si", "O*": "O to 2 Si", "OH*": "O to 1 Si"}, "along_the_path": {"before": {"eV_against_the_top_on_the_structures_mesh": -0.09, "parting_O1–H3_Å": 1.03, "forming_H3–O4_Å": 1.55, "bonded": "O to 1 Si"}, "top": {"eV_against_the_top_on_the_structures_mesh": 0.0, "parting_O1–H3_Å": 1.05, "forming_H3–O4_Å": 1.49, "bonded": "O to 1 Si"}, "after": {"eV_against_the_top_on_the_structures_mesh": -2.07, "parting_O1–H3_Å": 2.69, "forming_H3–O4_Å": 0.98, "bonded": "O to 1 Si (×2)"}}, "at_the_top": {"bonds_to_the_slab_Å": {"O4–Si(s)": [1.57]}, "own_bonds_Å": {"O1–H2": 0.97, "O1–H3": 1.05}, "bader_charge_e": -1.38, "bader_charges_e": {"O1": -1.15, "H2": 0.56, "H3": 0.63, "O4": -1.42}, "work_function_eV": {"clean": 5.07, "with_it": 5.25}, "largest_move_of_a_slab_atom_Å": 0.11, "wavenumbers_cm-1": "95i 115 144 158 309 362 587 823 1003 1480 2271 3663", "structure_Å": "O1 0.00 0.00 1.56; H2 -0.85 0.16 2.01; H3 0.69 0.77 1.76; O4 1.79 1.76 1.56; Si(s) 2.18 1.70 0.05"}}, "notes_on_the_results": {"doubts": ["O* moves an atom of the slab by 1.6 Å, so it doesn't simply lie on the face as that was cut."]}, "run_times": ["a search for a fragment's poses with the learned potential PET-MAD (99 atoms): 636 s on 16 vCPUs (Intel Xeon).", "a search for a step's saddles with the learned potential PET-MAD (100 atoms): 2,128 s on 16 vCPUs (Intel Xeon).", "rev-vdW-DF2 search for a saddle and its ends in our DFT code, with the learned potential PET-MAD choosing the steps (100 atoms): 1,830 s on 16 vCPUs (Intel Xeon).", "rev-vdW-DF2 relaxation of a slab in our DFT code (96 atoms): 43 s on 16 vCPUs (AMD EPYC).", "rev-vdW-DF2 single point on a slab in our DFT code, with a search for lower electronic states, 3 runs (96 to 100 atoms): 43 to 395 s each on 16 vCPUs (AMD EPYC).", "r²SCAN+rVV10 single point on a slab in our DFT code, with a search for lower electronic states, 2 runs (96 to 100 atoms): 204 to 222 s each on 16 vCPUs (AMD EPYC, Intel Xeon).", "optB88-vdW single point on a slab in our DFT code, with a search for lower electronic states, 2 runs (96 to 100 atoms): 54 to 129 s each on 16 vCPUs (AMD EPYC, Intel Xeon).", "RPBE single point on a slab in our DFT code, with a search for lower electronic states, 2 runs (96 to 100 atoms): 36 to 58 s each on 16 vCPUs (AMD EPYC).", "searches for saddles and their ends with a learned potential, and not DFT (100 atoms): 46 s on one shared H100.", "rev-vdW-DF2 force constants of an adsorbate by finite differences in our DFT code (100 atoms): 405 s on 16 vCPUs (AMD EPYC)."]}